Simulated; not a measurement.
{"property": "core-level binding energies and their shifts (XPS)", "surface": "bare CoSi₂(111), ending in a Si–Co–Si trilayer", "species": "TaCl5 (tantalum pentachloride), adsorbed whole. Its Ta is bonded to 1 Co and 3 Si of the surface; 2 of its Cl are each bonded to 1 Si of the surface.", "structure_from": "r²SCAN+rVV10 in our DFT code relaxed it, after a search with a learned potential. It's the lowest structure found in which the adsorbate stays whole, but the search also met a lower product of a reaction. In that functional it lies at -1.51 eV from the clean slab and the free adsorbate.", "series": ["Core levels after adsorption of compounds of Ta on bare CoSi₂(111), ending in a Si–Co–Si trilayer, changing the ligands", "Core levels after adsorption of the compounds MCl5 on bare CoSi₂(111), ending in a Si–Co–Si trilayer, changing the central atom M", "Core levels after adsorption of TaCl5 on bare silicides and aluminides, changing the compound"], "slab": "The slab was cut from the bulk crystal, with 3 Si–Co–Si trilayers. The lowest is held at the bulk's places. Here its cell has 54 Si, 27 Co, Ta and 5 Cl in all, on 1.10 nm², which makes 0.91 of the added species per nm².", "definition": "A binding energy is the energy that takes one electron out of that atom's core shell, with the other electrons relaxed and the nuclei held, as in the main line of an X-ray photoelectron spectrum (XPS). It counts from the Fermi level. For a shift from a gas, the clean face's work function is added. A shift is this line less the other, so that a positive one is a higher binding energy. Its initial-state part is the change in the depth of the shell's Kohn–Sham level without a hole, and its final-state part is the rest, which is negative where the hole is better screened. Satellites, multiplets and vibrations are left out.", "method": "Plane-wave PAW DFT in VASP 6.6.1, in r²SCAN, RPBE and PBEsol, all on that one structure, with a cutoff of 450 eV, real-space projectors, Gaussian smearing of 0.15 eV, a shifted 3×3 mesh, and the Coulomb kernel cut off across the vacuum. The PAW files are Si_GW, Co, Ta_pv and Cl_GW. Each energy is the difference of two self-consistent total energies, with and without the hole (ΔSCF). The hole is spherical and has no spin, and the rest of the core is frozen. The runs have no spin. The electron goes to the Fermi level. Our own classical correction, for a charge and its mirror image with the calculated dipole, takes out the repulsion of the hole's periodic images. Charges are Bader's, from critic2, and count the hole's own. They're only a rough guide to a shift, since a hole makes its atom's basin swell, and the border between two atoms of one element moves easily. So a species' gain of Bader electrons overstates what the hole draws from the slab, most of all where its atom is bonded to the surface. A bond here is a distance within about 0.4 Å of the sum of two covalent radii.", "scale": "The calculation gives only differences, so each functional is made to match one measured line of each element, which no shift depends on: Ta 4f7/2 at 21.6 eV from the Fermi level in tantalum (as given by the X-Ray Data Booklet); Cl 2p3/2 at 207.39 eV in HCl gas (as given by Beach, 1985); Si 2p3/2 at 107.1 eV in SiH4 gas (our estimate from the 107.3 eV that Ozaki et al., 2016 give for Si 2p, which we take for the doublet's centre); Co 2p3/2 at 778.06 eV from the Fermi level in CoTe₂ (as given by Shelke et al., 2025).", "known_errors": "Our lab check was on faces of metals, clean and with atoms or small molecules. r²SCAN missed 19 measured shifts of the substrate's own top atoms by 0.07 eV on average, or 20% of their mean size (RPBE by 0.06 eV and PBEsol by 0.06 eV), and by 0.1 at most, and had the right sign in 15 of the 15 of 0.2 eV or more. It missed 34 binding energies by 0.20 eV on average, or 0.05% (RPBE by 0.26 eV and PBEsol by 0.27 eV), and by 0.7 at most. In a change of those from one species or surface to another it missed by 0.29 eV, or 23% of the changes' mean size. That met our own marks. It had no case like this one, with such a species on this sort of substrate, so these values' errors may be larger. A transition metal's own line in a compound is less sure: r²SCAN missed 6 measured shifts of Ti, Cr, Fe and Co between gases by 0.45 eV on average, or 18% (HSE06 by 0.30 eV). The scale of Ta and Co is set in a metallic crystal, and carries over to other materials less well. On such scales r²SCAN's binding energies of gases were off from measurements by -0.1 to +0.1 eV for Sn, -1.2 to -0.3 eV for Ti, -1.1 to -0.3 eV for Cr, +0.3 to +0.4 eV for Fe and +0.2 to +0.9 eV for Co (at most 0.3%), and no other element was tested. A distance between such a line and another element's has that error too, and shifts between like compounds should be surer. On the molecules by which we chose the PAW files, r²SCAN's shifts differed on average from those of all-electron PySCF, whose whole core relaxes, by 0.19 eV for Ta (6%; 3 molecules; 0.07 eV in the final-state part alone), 0.09 eV for Cl (3%; 7 molecules; 0.03 eV in the final-state part alone), 0.18 eV for Si (7%; 6 molecules; 0.11 eV in the final-state part alone) and 0.04 eV for Co (5%; 2 molecules; 0.17 eV in the final-state part alone). In tests on Al, Cu or Ru, a line moved by 0.02 eV on average and 0.07 at most with the holes twice as far apart, at the same coverage (6 holes, in PBEsol); by 0.01 eV on average and 0.02 at most with a finer k-mesh (6 holes, in PBEsol); by 0.04 eV on average and 0.14 at most with a cutoff of 600 eV and exact projectors (6 holes, in r²SCAN). At the top of a tall species the holes' distance moved one by 0.11 eV. No thicker slab of a metal was tested. No shift of a surface species from a free molecule was checked against measurements, and such a one also has the error of the face's vacuum level. The lines are for this coverage, and include the field of the species in the other cells. In three PBEsol tests outside metals, a quarter of the coverage moved a line by 0.14 to 0.37 eV, or 14 to 27% of the species' change to the vacuum level. A line also depends on its structure: bonds 0.02 Å shorter moved one molecule's Hf 4f by 0.22 eV.", "substrate": {"about": "Its own lines are of a hole in a supercell of 81 atoms of the bulk crystal, at the slab's calculated lattice. The scales' crystals have lattices of their own, so even a pure metal's line can differ a little from the one that sets its scale.", "binding_energy_eV": {"Co 2p3/2": {"r²SCAN": 778.54, "RPBE": 778.61, "PBEsol": 778.59}, "Si 2p3/2": {"r²SCAN": 99.39, "RPBE": 99.5, "PBEsol": 99.58}}, "clean_face's_work_function_eV": {"r²SCAN": 5.29, "RPBE": 5.06, "PBEsol": 5.2}, "work_function_with_the_species_in_r²SCAN_eV": 5.57}, "lines": [{"line": "Ta 4f7/2", "atom": "Ta1", "which_is": "Ta in TaCl5, bonded to 5 Cl, and to Co and 3 Si of the surface", "atoms_like_it_with_itself": 1, "bond_lengths_ang": {"Cl": [2.28, 2.28, 2.36, 2.61, 2.61], "surface Co": [2.58], "surface Si": [3.13, 3.14, 3.17]}, "height_over_the_clean_face's_outermost_heavy_atom_ang": 2.2, "binding_energy_eV": {"r²SCAN": 24.78, "RPBE": 24.49, "PBEsol": 24.41}, "shifts": [{"from": "free TaCl5's Ta bonded to 5 Cl", "eV": {"r²SCAN": -3.77, "RPBE": -3.75, "PBEsol": -3.64}, "initial-state_part_in_r²SCAN_eV": -0.61, "final-state_part_in_r²SCAN_eV": -3.16}], "in_r²SCAN": {"bader_charge_without_and_with_the_hole_e": [2.17, 1.65], "species'_gain_of_bader_electrons_with_the_hole": 1.24, "correction_for_the_hole's_images_already_included_eV": 0.0}}, {"line": "Cl 2p3/2", "atom": "Cl2", "which_is": "Cl in TaCl5, bonded to Ta, and to Si of the surface", "atoms_like_it_with_itself": 2, "bond_lengths_ang": {"Ta": [2.61], "surface Si": [2.2]}, "height_over_the_clean_face's_outermost_heavy_atom_ang": 2.1, "binding_energy_eV": {"r²SCAN": 198.94, "RPBE": 198.95, "PBEsol": 198.99}, "shifts": [{"from": "free TaCl5's Cl bonded to Ta (the mean of 5 such atoms, at 205.97 eV in r²SCAN, which lie from 205.54 to 206.26)", "eV": {"r²SCAN": -1.74, "RPBE": -1.85, "PBEsol": -1.77}, "initial-state_part_in_r²SCAN_eV": 0.64, "final-state_part_in_r²SCAN_eV": -2.38}], "in_r²SCAN": {"bader_charge_without_and_with_the_hole_e": [-0.69, -0.09], "species'_gain_of_bader_electrons_with_the_hole": 0.53, "correction_for_the_hole's_images_already_included_eV": -0.01}}, {"line": "Cl 2p3/2", "atom": "Cl3", "which_is": "Cl in TaCl5, bonded to Ta", "atoms_like_it_with_itself": 1, "bond_lengths_ang": {"Ta": [2.36]}, "height_over_the_clean_face's_outermost_heavy_atom_ang": 4.4, "doubt": "The hole draws much of an electron from the slab, although it lies over 4 Å above the surface. That state may be weak in a spectrum, whose main line would then lie higher.", "binding_energy_eV": {"r²SCAN": 197.72, "RPBE": 197.81, "PBEsol": 197.84}, "shifts": [{"from": "free TaCl5's Cl bonded to Ta (the mean of 5 such atoms, at 205.97 eV in r²SCAN, which lie from 205.54 to 206.26)", "eV": {"r²SCAN": -2.95, "RPBE": -2.99, "PBEsol": -2.92}, "initial-state_part_in_r²SCAN_eV": -0.92, "final-state_part_in_r²SCAN_eV": -2.03}], "in_r²SCAN": {"bader_charge_without_and_with_the_hole_e": [-0.53, 0.03], "species'_gain_of_bader_electrons_with_the_hole": 0.8, "correction_for_the_hole's_images_already_included_eV": -0.11}}, {"line": "Cl 2p3/2", "atom": "Cl4", "which_is": "Cl in TaCl5, bonded to Ta", "atoms_like_it_with_itself": 2, "bond_lengths_ang": {"Ta": [2.28]}, "height_over_the_clean_face's_outermost_heavy_atom_ang": 2.7, "binding_energy_eV": {"r²SCAN": 198.44, "RPBE": 198.48, "PBEsol": 198.52}, "shifts": [{"from": "free TaCl5's Cl bonded to Ta (the mean of 5 such atoms, at 205.97 eV in r²SCAN, which lie from 205.54 to 206.26)", "eV": {"r²SCAN": -2.24, "RPBE": -2.32, "PBEsol": -2.25}, "initial-state_part_in_r²SCAN_eV": 0.02, "final-state_part_in_r²SCAN_eV": -2.26}], "in_r²SCAN": {"bader_charge_without_and_with_the_hole_e": [-0.5, 0.03], "species'_gain_of_bader_electrons_with_the_hole": 0.7, "correction_for_the_hole's_images_already_included_eV": -0.02}}, {"line": "Si 2p3/2", "atom": "Si5", "which_is": "surface Si bonded to 3 Co and 3 Si, and to Cl and Ta of the species", "atoms_like_it_with_itself": 2, "bond_lengths_ang": {"Co": [2.24, 2.24, 2.32], "Si": [2.56, 2.6, 2.61], "species Cl": [2.2], "species Ta": [3.13]}, "height_over_the_clean_face's_outermost_heavy_atom_ang": 0.0, "binding_energy_eV": {"r²SCAN": 99.61, "RPBE": 99.68, "PBEsol": 99.77}, "shifts": [{"from": "the substrate's own line", "eV": {"r²SCAN": 0.23, "RPBE": 0.19, "PBEsol": 0.19}, "initial-state_part_in_r²SCAN_eV": 0.25, "final-state_part_in_r²SCAN_eV": -0.02}], "in_r²SCAN": {"bader_charge_without_and_with_the_hole_e": [0.89, -0.06], "correction_for_the_hole's_images_already_included_eV": 0.0}}, {"line": "Co 2p3/2", "atom": "Co6", "which_is": "surface Co bonded to 7 Si, and to Ta of the species", "atoms_like_it_with_itself": 1, "bond_lengths_ang": {"Si": "2.23 to 2.51", "species Ta": [2.58]}, "height_over_the_clean_face's_outermost_heavy_atom_ang": -0.3, "binding_energy_eV": {"r²SCAN": 778.76, "RPBE": 778.78, "PBEsol": 778.76}, "shifts": [{"from": "the substrate's own line", "eV": {"r²SCAN": 0.22, "RPBE": 0.17, "PBEsol": 0.17}, "initial-state_part_in_r²SCAN_eV": 0.36, "final-state_part_in_r²SCAN_eV": -0.14}], "in_r²SCAN": {"bader_charge_without_and_with_the_hole_e": [-1.17, -0.89], "correction_for_the_hole's_images_already_included_eV": 0.0}}, {"line": "Si 2p3/2", "atom": "Si7", "which_is": "surface Si bonded to 3 Co and 3 Si, and to Ta of the species", "atoms_like_it_with_itself": 1, "bond_lengths_ang": {"Co": [2.23, 2.24, 2.24], "Si": [2.58, 2.6, 2.6], "species Ta": [3.17]}, "height_over_the_clean_face's_outermost_heavy_atom_ang": 0.0, "binding_energy_eV": {"r²SCAN": 98.64, "RPBE": 98.78, "PBEsol": 98.92}, "shifts": [{"from": "the substrate's own line", "eV": {"r²SCAN": -0.75, "RPBE": -0.71, "PBEsol": -0.66}, "initial-state_part_in_r²SCAN_eV": -0.42, "final-state_part_in_r²SCAN_eV": -0.33}], "in_r²SCAN": {"bader_charge_without_and_with_the_hole_e": [0.53, -0.37], "correction_for_the_hole's_images_already_included_eV": 0.0}}], "agreement_of_the_functionals": {"shifts_whose_sign_they_agree_on": 7, "shifts_whose_sign_they_disagree_on": 0, "their_mean_span": "0.08 eV, or 5% of the shifts' mean size"}, "clean_face's_top_atoms'_binding_energies_in_r²SCAN_eV": ["Si bonded to 3 Co and 3 Si, 0.0 Å deep: 98.54", "Co bonded to 7 Si, 0.7 Å deep: 778.24", "Si bonded to 4 Co and 3 Si, 1.4 Å deep: 99.23", "Si bonded to 4 Co, 2.9 Å deep: 99.33"], "structure": {"about": "In Å, with z along the outward normal. The atoms with lines are numbered, and the rest of the species and the slab's nearest atoms follow.", "cell_ang": [[11.259, 0.0, 0.0], [-5.629, 9.75, 0.0], [0.0, 0.0, 23.0]], "atoms": ["Ta1 0.00 0.00 0.00", "Cl2 -2.52 -0.68 -0.15", "Cl3 -0.80 0.46 2.17", "Cl4 2.10 0.75 0.48", "Si5 -1.90 -1.12 -2.23", "Co6 0.01 -0.01 -2.58", "Si7 1.93 -1.11 -2.26", "Cl 0.40 -2.19 0.48", "Cl -0.68 2.52 -0.16", "Si 0.02 2.21 -2.23", "Co 1.87 -3.24 -2.95", "Co 3.74 0.00 -2.95", "Co -1.87 -3.24 -2.95", "Co -3.76 0.01 -3.05", "Si -1.82 1.05 -3.59", "Si 1.86 1.06 -3.68", "Si 0.01 -2.14 -3.68", "Si -0.01 0.01 -5.10", "Si 3.76 -2.17 -3.72", "Si -3.77 -2.19 -3.69", "Co -1.89 3.25 -3.05", "Si 3.73 2.18 -2.28", "Si -0.02 -4.32 -2.28"]}, "run_times": ["the ground state of a slab in VASP, in PBEsol and then RPBE and then r²SCAN (87 atoms): 1,606 s on 16 vCPUs (AMD EPYC).", "a core hole of a slab in VASP, in PBEsol and then RPBE and then r²SCAN, 7 runs (87 atoms): 1,454 to 2,037 s each on 16 vCPUs (AMD EPYC, Intel Xeon)."]}